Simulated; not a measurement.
{"formula": "K2Cr3Cl2F6", "space_group": "P2_1/c", "property": "dielectric response", "method": {"name": "r²SCAN+U (U = 1 eV on Cr) finite displacements for the vibrations and the Born charges, by forces and Berry phases, and HSE06 perturbation theory for the electronic permittivity, at 0 K, in its magnetic order", "program": "dft", "known_error": "In our tests of this method on magnetic insulators in which HSE06 gave a value, most of them with a U, the electronic permittivity was typically 5% from the measured one (12 crystals, whose mean errors reached 10%), and the static one typically 7% (15, many measured at room temperature, whose mean errors reached 21%)."}, "notes": ["Perturbation theory here doesn't take r²SCAN with spin, so the electronic permittivity is HSE06's, on the same structure.", "The indices and the reflectance, at normal incidence, hold well below the gap and above the vibrations, and the polarisability is by Clausius and Mossotti's relation. A single permittivity is a mean over directions, and the single index and the reflectance follow from the mean electronic permittivity. The principal indices are listed lowest first, and the birefringence is their spread.", "Tensors have x along a and y in the plane of a and b, and a Born tensor is that of the atom at its site's listed position, with a row for each direction of the field. An element's sites are numbered in the structure's order.", "The listed frequencies are harmonic, at Γ and transverse, with each degenerate set given once. Stability away from Γ wasn't calculated.", "The remaining notes are on the crystal's structure and ground state.", "In our tests on five chlorides and bromides, the gap in r²SCAN with a U was up to 1.5 eV too narrow. We have tested no fluoride, whose gap may be several eV too narrow.", "r²SCAN+U can choose the wrong magnetic order, or give one to a crystal that really has none."], "caution": "The crystal's structure or ground state is in some doubt; see the notes after the results.", "values": {"static_permittivity": 8.6, "electronic_permittivity": 2.48, "ionic_permittivity": 6.12, "refractive_index": 1.58, "principal_refractive_indices": [1.532, 1.565, 1.628], "birefringence": 0.095, "reflectance_below_the_gap": 0.05, "electronic_polarisability_Å3_per_formula_unit": 18.1, "static_permittivity_tensor": [[11.3, 0, 3.7], [0, 7.08, 0], [3.7, 0, 7.4]], "electronic_permittivity_tensor": [[2.6, 0, 0.11], [0, 2.45, 0], [0.11, 0, 2.4]], "born_charges_e": [{"site": "K", "mean": 1.21, "tensor": [[1.16, -0.05, 0.03], [0.02, 1.27, -0.02], [0.03, -0.03, 1.2]]}, {"site": "Cr1", "mean": 2.19, "tensor": [[2.15, -0.11, -0.24], [-0.22, 2.31, -0.12], [-0.12, -0.06, 2.12]]}, {"site": "Cr2", "mean": 2.22, "tensor": [[2.19, -0.07, -0.17], [0.04, 2.28, -0.02], [-0.27, -0.04, 2.18]]}, {"site": "Cl", "mean": -1.21, "tensor": [[-1.48, -0.12, -0.28], [-0.17, -1.12, 0], [-0.33, -0.02, -1.02]]}, {"site": "F1", "mean": -1.1, "tensor": [[-1.01, -0.41, 0.29], [-0.4, -1.39, 0.27], [0.28, 0.3, -0.91]]}, {"site": "F2", "mean": -1.12, "tensor": [[-1.03, -0.05, 0.44], [-0.03, -0.79, 0.05], [0.49, 0.04, -1.53]]}, {"site": "F3", "mean": -1.09, "tensor": [[-0.9, 0.07, -0.19], [0.1, -1.4, -0.39], [-0.15, -0.37, -0.98]]}], "infrared_active_frequencies_cm-1": [62, 69, 82, 87, 94, 95, 98, 105, 105, 114, 119, 126, 131, 138, 147, 156, 158, 173, 177, 178, 185, 191, 197, 198, 217, 228, 262, 278, 349, 353, 393, 424, 441, 452, 487, 490, 499, 524, 526], "permittivity_that_each_adds": [0.0, 0.2, 1.93, 1.01, 0.21, 0.04, 0.13, 0.37, 0.17, 0.21, 0.23, 0.34, 0.04, 0.07, 0.07, 0.0, 0.03, 0.12, 0.07, 0.05, 0.0, 0.07, 0.01, 0.03, 0.12, 0.0, 0.0, 0.01, 0.0, 0.06, 0.02, 0.02, 0.05, 0.0, 0.15, 0.18, 0.08, 0.03, 0.01], "other_optical_frequencies_cm-1": [55, 70, 72, 81, 83, 94, 99, 102, 110, 112, 115, 120, 125, 132, 136, 149, 154, 160, 164, 169, 194, 204, 209, 244, 254, 278, 318, 352, 361, 394, 419, 458, 489, 501, 503, 541], "highest_polar_longitudinal_frequency_cm-1": 568}, "structure": {"cell": {"a": 6.574, "b": 11.192, "c": 7.419, "beta": 122.76}, "sites": [["K", "4e", 0.3013, 0.0491, 0.6405], ["Cr", "2a", 0, 0, 0], ["Cr", "4e", 0.1585, 0.7463, 0.2761], ["Cl", "4e", 0.3374, 0.1701, 0.0333], ["F", "4e", 0.0533, 0.5832, 0.2911], ["F", "4e", 0.1372, 0.6864, 0.0129], ["F", "4e", 0.259, 0.5924, 0.7451]], "relaxed_in": "r²SCAN+U (U = 1 eV on Cr)", "starting_structure": "a measured one from the Crystallography Open Database"}, "ground_state": {"method": "r²SCAN+U", "program": "dft", "energy_above_hull_meV_per_atom": 0, "magnetic_order": "antiferromagnetic"}, "notes_on_the_results": {"notes": ["Of the 6.12 that the ions add to the mean permittivity, 1.93 comes from the vibration at 82 cm⁻¹ (kinetic energy 46% Cl, 37% Cr and 11% K) and 1.01 from that at 87 cm⁻¹ (40% Cl, 26% K, 20% Cr and 14% F). The lowest vibration that adds 0.1 or more is at 69 cm⁻¹ (48% K, 34% Cl and 11% F), and adds 0.20. The polar vibrations' mean frequency, weighted by what each adds and taken over inverse squares, is 98 cm⁻¹.", "The lowest optical vibration's kinetic energy is 34% F, 32% Cr and 26% Cl, and the highest one's 72% F and 27% Cr.", "The structure's symmetry forbids piezoelectricity.", "For comparison, the crystal was relaxed again and calculated wholly in PBEsol, with a U of 2.8 eV on Cr. Its volume there is 1.0% smaller. Its gap on the k-mesh is then 2.28 eV. That gives a mean electronic permittivity of 2.77 and a static one of 9.87, with the lowest vibration at 51 cm⁻¹. That relaxation, and any run in PBEsol with phonons or Berry phases, count in this record's times, but not in its values.", "The remaining notes are on the crystal's structure and ground state.", "The lowest calculated mixture of competing phases rests on the fitted energy of Cr, with which that metal's compounds are usually off by 0.1 eV for each of its atoms, and seldom by over 0.3. Alloys and other metal-rich compounds of Cr are left out in r²SCAN+U, and one of them might lower the mixture."]}, "run_times": {"this_property": ["r²SCAN+U finite-difference Γ-point phonons with their ground state (52 atoms, 16 k-points, spin-polarised): 38 min on 16 vCPUs (Intel Xeon).", "r²SCAN+U single point with Berry-phase polarisation, 40 runs (52 atoms, 36 k-points, spin-polarised): 39 s to 5.0 min each on 16 vCPUs, summing to 1.9 h.", "HSE06 single point (52 atoms, 6 k-points, spin-polarised): 32 min on 16 vCPUs (Intel Xeon).", "HSE06 DFPT permittivity and Born charges with their ground state (52 atoms, 6 k-points, further k-points of its own for the field's response, spin-polarised): 27 min on 32 vCPUs (Intel Xeon).", "PBEsol+U single point, 3 runs (52 atoms, spin-polarised): from 13 s (12 k-points) to 40 s (54 k-points) on 16 vCPUs (Intel Xeon), summing to 67 s.", "PBEsol+U search for the lowest filling of the orbitals (52 atoms, 4 k-points, spin-polarised, light settings): 63 s on 4 vCPUs (Intel Xeon).", "PBEsol+U relaxation (52 atoms, 12 k-points, spin-polarised, 5 steps): 27 s on 16 vCPUs (Intel Xeon).", "PBEsol+U single point with band energies, 2 runs (52 atoms, 54 k-points, spin-polarised): 60 s (bands at 11 k-points) and 2.8 min (bands at 53 k-points) on 16 vCPUs (Intel Xeon).", "PBEsol+U DFPT Γ-point phonons, permittivity and Born charges with their ground state (52 atoms, 16 k-points, further k-points of its own for the field's response, spin-polarised): 18 min on 16 vCPUs (Intel Xeon).", "Together these used 69 vCPU-hours."]}}